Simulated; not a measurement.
{"formula": "NbRuRhPd", "space_group": "Pmmm", "property": "Bader charges", "method": {"name": "r²SCAN, with Bader's analysis of the density", "program": "our DFT code", "known_error": "In our tests on over 100 crystals, our DFT code's and VASP's mean charges of an element differed by 0.01 e in the median, and by about 0.3 e at most, in perchlorates, where our DFT code's match a calculation with all the electrons."}, "notes": ["A Bader charge is not an oxidation state: in a salt it's usually smaller, and in an alloy it also counts how the atoms share the space.", "Our own script averages the atoms' charges, and gives any maximum of the density on a bond between two like atoms of a non-metal or metalloid to those atoms.", "Electrons between the atoms, as in an electride, count as an atom's unless the density has a maximum there."], "structure": {"cell": {"a": 3.776, "b": 3.893, "c": 3.992}, "sites": [["Nb", "1a", 0, 0, 0], ["Ru", "1f", 0.5, 0.5, 0], ["Rh", "1d", 0.5, 0, 0.5], ["Pd", "1g", 0, 0.5, 0.5]], "relaxed_in": "r²SCAN", "starting_structure": "a calculated one from the Alexandria database"}, "values": {"mean_charges_e": {"Nb": 1.44, "Ru": -0.36, "Rh": -0.54, "Pd": -0.54}, "mean_basin_volumes_Å3": {"Nb": 12.2, "Ru": 15.6, "Rh": 15.6, "Pd": 15.3}}, "ground_state": {"method": "r²SCAN", "program": "our DFT code", "energy_above_hull_meV_per_atom": 53, "magnetic_order": "none"}, "run_times": {"this_property": ["Our DFT code, r²SCAN single point with Bader charges (4 atoms, 3,456 k-points): 34 s on 4 vCPUs (AMD EPYC)."]}}